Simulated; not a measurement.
{"step": "Ta((CH3)3CN)(HN(CH3)2)(N(CH3)2)N* → Ta((CH3)3CN)(N(CH3)2)N* + HN(CH3)2*", "face": "ε-TaN(10-11)", "about": "Part of a network of reactions for the thermal atomic layer deposition of TaN on itself. The slab was cut from the crystal at rev-vdW-DF2's lattice (a = 5.210, c = 2.913 Å), and is 9.2 Å thick, with its lowest 58% of atoms held and N outermost. In rev-vdW-DF2 it had the lowest surface energy of 12 endings with the film's own formula, of 4 low-index faces that aren't polar, each in its smallest cell. In rev-vdW-DF2's tests of this slab with Cl, CO and an adatom, a finer k-mesh than the energies' moved an energy of adsorption by up to 0.02 eV (0.7%), a wider cell (where the site was the same) by 0.006 eV (0.3%), and more held layers by 0.03 eV (1.1%), where the percentages are of those energies' mean size. Vibrations are taken on a rigid slab, so by the reduced mass the stretch of a bond to one of its N, other than H's, can be a quarter or more too low. The film is taken to be this form of the crystal, though it may grow in another, or be amorphous.", "method": "Plane-wave PAW DFT in our DFT code. rev-vdW-DF2 made the structures and vibrations, from starts that learned potentials proposed, and r²SCAN+rVV10, optB88-vdW and RPBE are single points on those structures. optB88-vdW is close kin to rev-vdW-DF2, so their agreement shows little, and RPBE has no dispersion, so it binds large fragments too weakly. A star marks what is adsorbed. Each fragment is alone in its cell on a clean face, where a film that grows is crowded and rough. Energies are electronic, with no zero-point energy unless they say so. The slab is Ta84N84, with its lowest 98 atoms held, in a cell of 1.96 nm² by 27.5 Å, with a dipole correction. Its k-mesh is 2×2 shifted for structures and 2×2 shifted for energies, which are extrapolated from a Gaussian smearing of 0.2 eV. Each energy had a search for lower electronic states. rev-vdW-DF2's also tested for a magnet, and the other methods have spin only where it found one. Wavenumbers are with the slab held still, so by the reduced mass the stretch of a bond to one of its atoms is too low, by up to about half where that atom is much the lighter. Reactants and products are each at their lowest found, and apart, from runs that aren't among those timed here. Atoms count as bonded within 1.22 times the sum of their covalent radii plus 0.1 Å, and hollows of different stacking aren't told apart.", "search": "The learned potential PET-MAD began 18 scans and 40 guesses with the bonds half made, and refined the lowest, which it also tried at 24 other places. Another learned potential climbed from 32 copies of the lowest tops. DFT tried 4 of the lowest paths, and a lower one may exist. Moves between sites and conformers are taken to be faster than the step. One calculator jumped between all these structures, which is the likely cause of any warning on its trajectory's energy.", "known_errors": ["Against 15 barriers of small molecules on Ru, Rh, Ir and NiAl, derived from measurements (three are those of functionals that match molecular beams, one of them RPBE), the mean absolute error was 0.41 eV (46% of the mean size) in rev-vdW-DF2, 0.50 (55%) in r²SCAN+rVV10, 0.35 (39%) in optB88-vdW and 0.16 (18%) in RPBE. On average rev-vdW-DF2 put the 7 from the gas 0.56 eV (77%) too low, the 5 splittings on the surface 0.29 eV (31%) too low and the 3 recombinations 0.28 eV (22%) too high. In rev-vdW-DF2, 29 differences between them of over 0.2 eV (0.87 on average) were 58% off, and 86% had the right sign. So rev-vdW-DF2 missed our pass mark (0.2 eV and 25%, with differences under 50% off and 85% right in sign). RPBE met it. Trends between faces are barely tested. No measured case had a halogen, a precursor or a large ligand, or was on Mo or a silicide.", "In all 26 whole reactions that were checked against tabulated enthalpies (of metal halides, carbonyls and RuO₄), all four methods put the way from the gaseous precursor to the film too far uphill, by a mean 1.6 to 1.9 eV a molecule (47% to 57% of the mean size). Their spread doesn't show this error, and how it's shared among the steps is unknown.", "A random 162 steps were searched again on PET-MAD alone, about three times as hard and from another seed. In rev-vdW-DF2 its top was over 0.1 eV lower (about 14% of a typical barrier) in 24, and that much higher in 11. Only 10 of the lower ones were converged saddles that lead to the products, and those were at most 0.5 eV lower.", "As a test of the program alone, VASP made r²SCAN+rVV10 single points on the same structures for 1099 steps of smaller fragments without spin. Its barriers differed from our DFT code's by a mean 0.004 eV (0.6% of their mean size), and by at most 0.03."], "outcome": "The top is a saddle that was converged on DFT's forces, with a negative curvature along its mode. DFT relaxations from its two sides gave the structures before and after it. Those could stop at 0.05 eV/Å, so either may be a shelf and no true minimum.", "top_above_the_reactants_eV": {"rev-vdW-DF2": 0.84, "r²SCAN+rVV10": 0.96, "optB88-vdW": 0.83, "RPBE": 0.37, "range": "0.59 eV, 79% of their mean size (0.13 eV without RPBE)"}, "reaction_energy_eV": {"rev-vdW-DF2": -0.88, "r²SCAN+rVV10": -0.91, "optB88-vdW": -0.78, "RPBE": -0.6, "range": "0.31 eV, 39% of their mean size (0.13 eV without RPBE)", "signs": "agree"}, "rates": {"about": "By transition-state theory, at kT/h over the highest in free energy of the top and the two sides, with no tunnelling, diffusion or count of equivalent paths. Where two fragments meet, a constant is per site, and is to be multiplied by both coverages. The adsorbate's atoms vibrate harmonically on a rigid slab, with imaginary modes and those under 50 cm⁻¹ raised to that, which understates the entropy of what is loosely bound.", "°C": [200, 300, 400], "forward": {"rev-vdW-DF2_zero_point_change_to_the_top_eV": -0.09, "rev-vdW-DF2_prefactor_over_the_top_at_300_°C_per_s": "1.0e+15", "log10_rate_constant_per_s": {"rev-vdW-DF2": [6.9, 8.4, 9.5], "r²SCAN+rVV10": [5.6, 7.3, 8.6], "optB88-vdW": [7.0, 8.5, 9.6], "RPBE": [11.9, 12.5, 13.0], "range": [6.3, 5.2, 4.4], "range_without_RPBE": [1.4, 1.2, 1.0]}}, "backward": {"rev-vdW-DF2_zero_point_change_to_the_top_eV": -0.04, "rev-vdW-DF2_prefactor_over_the_top_at_300_°C_per_s": "1.4e+14", "log10_rate_constant_per_s": {"rev-vdW-DF2": [-3.8, -0.6, 1.7], "r²SCAN+rVV10": [-5.4, -2.0, 0.5], "optB88-vdW": [-2.6, 0.3, 2.5], "RPBE": [4.2, 6.0, 7.3], "range": [9.6, 8.0, 6.8], "range_without_RPBE": [2.8, 2.3, 2.0]}}}, "in_rev-vdW-DF2": {"apart": {"Ta((CH3)3CN)(HN(CH3)2)(N(CH3)2)N*": "Ta to 1 N and 2 Ta; C to 1 Ta; N to 1 Ta; N to 2 Ta", "Ta((CH3)3CN)(N(CH3)2)N*": "Ta to 2 N and 4 Ta; C to 1 Ta; H to 1 Ta; N to 2 Ta (×2)", "HN(CH3)2*": "N to 1 Ta"}, "along_the_path": {"before": {"eV_against_the_top_on_the_structures_mesh": -0.61, "parting_Ta1–N20_Å": 2.47, "bonded": "Ta to 1 N and 2 Ta; N to 1 Ta; N to 2 Ta"}, "top": {"eV_against_the_top_on_the_structures_mesh": 0.0, "parting_Ta1–N20_Å": 3.95, "bonded": "Ta to 1 N and 2 Ta; N to 1 Ta; N to 2 Ta"}, "after": {"eV_against_the_top_on_the_structures_mesh": -1.29, "parting_Ta1–N20_Å": 4.27, "bonded": "Ta to 1 N and 2 Ta; N to 1 Ta (×2); N to 2 Ta"}}, "at_the_top": {"bonds_to_the_slab_Å": {"Ta1–N(s)": [1.96], "Ta1–Ta(s)": [2.93, 2.99], "N15–Ta(s)": [2.09], "N35–Ta(s)": [2.03, 2.21]}, "own_bonds_Å": {"C2–C6": 1.53, "C6–C7": 1.53, "C6–C11": 1.54, "Ta1–N15": 2.0, "C6–N15": 1.48, "C16–N20": 1.46, "N20–C22": 1.46, "Ta1–N30": 1.99, "C26–N30": 1.46, "N30–C31": 1.46, "Ta1–N35": 1.91}, "bader_charge_e": -0.68, "bader_charges_e": {"Ta1": 2.32, "C2": 0.02, "C6": 0.37, "C7": 0.01, "C11": -0.0, "N15": -1.34, "C16": 0.34, "N20": -0.96, "C22": 0.33, "C26": 0.33, "N30": -1.17, "C31": 0.34, "N35": -1.49}, "work_function_eV": {"clean": 4.27, "with_it": 3.59}, "d_band_centre_of_the_bonded_atoms_when_clean_eV": 0.88, "largest_move_of_a_slab_atom_Å": 0.19, "wavenumbers_cm-1": "106i 32 49 49 53 59 60 64 71 77 83 90 116 130 165 181 194 204 215 238 240 244 253 267 275 283 292 317 324 354 381 382 410 465 494 535 576 775 779 819 890 896 924 926 943 969 1002 1006 1011 1044 1061 1066 1114 1132 1139 1150 1156 1195 1204 1228 1244 1334 1337 1366 1390 1393 1414 1415 1416 1416 1419 1421 1423 1430 1430 1439 1441 1443 1450 1453 1460 1461 1464 2845 2847 2857 2878 2885 2905 2920 2921 2926 2950 2954 2973 2983 2984 2988 2993 3003 3007 3008 3010 3038 3343", "structure_Å": "Ta1 0.00 0.00 1.58; C2 0.62 -3.94 3.00; H3 0.72 -4.60 2.12; H4 1.61 -3.50 3.20; H5 0.33 -4.56 3.86; C6 -0.42 -2.85 2.73; C7 -1.78 -3.48 2.43; H8 -2.14 -4.05 3.30; H9 -1.72 -4.16 1.57; H10 -2.53 -2.69 2.21; C11 -0.56 -1.96 3.98; H12 -0.94 -2.55 4.83; H13 0.40 -1.52 4.28; H14 -1.29 -1.15 3.80; N15 0.04 -2.00 1.60; C16 -3.17 1.35 4.42; H17 -2.52 2.22 4.25; H18 -2.60 0.62 5.02; H19 -4.04 1.67 5.04; N20 -3.54 0.75 3.15; H21 -3.97 1.47 2.56; C22 -4.49 -0.36 3.30; H23 -4.00 -1.18 3.84; H24 -5.41 -0.08 3.86; H25 -4.78 -0.74 2.31; C26 0.48 2.57 3.12; H27 0.23 2.80 4.18; H28 -0.38 2.84 2.49; H29 1.33 3.23 2.84; N30 0.83 1.17 2.96; C31 1.98 0.78 3.76; H32 1.78 0.88 4.84; H33 2.86 1.41 3.52; H34 2.26 -0.27 3.56; N35 -1.44 0.79 0.60; Ta(s) -0.26 0.65 -1.27; Ta(s) 0.61 -2.15 -0.40; N(s) 1.24 -0.14 0.07; Ta(s) -2.96 1.61 -0.48"}}, "notes": ["Whatever has over nine atoms other than H is in a wider cell than the rest. Each energy is taken against its own cell's clean slab."], "run_times": ["a search for a fragment's poses with the learned potential PET-MAD (203 atoms): 2,336 s on 16 vCPUs (AMD EPYC).", "a search for a step's saddles with the learned potential PET-MAD (203 atoms): 5,656 s on 16 vCPUs (Intel Xeon).", "rev-vdW-DF2 search for a saddle and its ends in our DFT code, with the learned potential PET-MAD choosing the steps, 3 runs (203 atoms): 4,427 to 46,548 s each on 16 vCPUs (AMD EPYC, Intel Xeon).", "rev-vdW-DF2 relaxation of a slab in our DFT code (168 atoms): 202 s on 16 vCPUs (Intel Xeon).", "a run of our DFT code that needed more memory, 2 runs (168 to 203 atoms): 312 to 1,257 s each on 16 vCPUs (AMD EPYC, Intel Xeon).", "rev-vdW-DF2 single point on a slab in our DFT code, with a search for lower electronic states, 2 runs (168 to 203 atoms): 867 to 890 s each on 32 vCPUs (AMD EPYC, Intel Xeon).", "r²SCAN+rVV10 single point on a slab in our DFT code, with a search for lower electronic states, 2 runs (168 to 203 atoms): 1,000 to 1,159 s each on 16 vCPUs (Intel Xeon).", "optB88-vdW single point on a slab in our DFT code, with a search for lower electronic states, 2 runs (168 to 203 atoms): 268 to 496 s each on 16 vCPUs (AMD EPYC, Intel Xeon).", "RPBE single point on a slab in our DFT code, with a search for lower electronic states, 2 runs (168 to 203 atoms): 374 to 431 s each on 16 vCPUs (Intel Xeon).", "rev-vdW-DF2 single point on a slab in our DFT code, with a search for lower electronic states (168 atoms): 192 s on 16 vCPUs (AMD EPYC).", "searches for saddles and their ends with a learned potential, and not DFT (203 atoms): 53 s on one shared H100.", "rev-vdW-DF2 relaxation of a held top in our DFT code, with the learned potential PET-MAD choosing the steps (203 atoms): 603 s on 16 vCPUs (Intel Xeon).", "rev-vdW-DF2 force constants of an adsorbate by finite differences in our DFT code, 6 runs (203 atoms): 2,817 to 14,661 s each on 16 vCPUs (AMD EPYC, Intel Xeon)."]}